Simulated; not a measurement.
{"formula": "Ga2AlN3", "space_group": "Imm2", "property": "point defect", "of": {"defect": "Mg on Ga's site"}, "method": {"name": "r²SCAN supercell at one k-point, searched from several starting structures in PBEsol, relaxed in VASP, given its energies by single points in our DFT code, corrected for its size, and set against HSE06's band edges", "program": "VASP 6.6.1 for the supercells' structures, with our DFT code for their energies, our DFT code for the band edges and the permittivity, and pydefect 0.10.1 for the correction", "known_error": "Twenty-four acceptors' levels were 0.26 eV from measured ones on average, and mostly too deep, and localised holes were up to 0.8 eV too deep; formation energies were 0.5 eV off for Schottky and Frenkel pairs, nearly all in halides, and a like calculation of neutral oxygen vacancies was 0.8 eV off. All those tests but the oxygen vacancies' had VASP's energies for the supercells, and not our DFT code's. The cells weren't relaxed again in our DFT code, which would usually change the energies only slightly."}, "notes": ["Charges from +1 to −1 were calculated, in a supercell of 72 atoms whose images lie 9.5 Å apart. There, at one mean-value k-point, away from Γ, VASP relaxed nine defect structures with PBEsol, and then, with r²SCAN, the best at each charge that the defect held. A relaxation stops, often at its first step in the second functional, once it is predicted to gain under 4 meV more in the first or 8 meV in the second, and that gain is counted. One that runs out of steps may have up to 50 meV left. The size correction (after Kumagai and Oba) uses a static permittivity of 9.2.", "The remaining notes are on the crystal's structure and ground state.", "The gap in r²SCAN is typically 20 to 30% too narrow, by our tests."], "caution": "Some of these results are doubtful; see the notes after them.", "structure": {"cell": {"a": 3.151, "b": 9.453, "c": 4.451}, "sites": [["Ga", "4d", 0, 0.3341, 0], ["Al", "2a", 0, 0, 0.0011], ["N", "2b", 0, 0.5, 0.7377], ["N", "4d", 0, 0.1627, 0.7565]], "relaxed_in": "r²SCAN", "starting_structure": "a calculated one from the Alexandria database"}, "values": {"host_band_gap_eV": 3.77, "stable_charges": [0, -1], "further_charges_may_be_stable": true, "transition_levels": [{"charges": "0/-1", "above_valence_band_eV": 0.61, "below_conduction_band_eV": 3.15}], "formation_energy_with_fermi_level_at_valence_band_top_eV": {"0": 2.2, "-1": 2.82}, "formation_energy_with_fermi_level_in_mid_gap_eV": 0.93, "growth_for_these_energies": {"favours_the_defect": "most", "chemical_potentials_from_elements_at_0_K_eV": {"Mg": -0.85, "Ga": -0.28}, "in_equilibrium_with": ["the phases into which the crystal would decompose, in its place", "N₂ gas at 1000 K and 1 bar", "solid GaN from the Materials Project", "solid Mg₃N₂ from the Materials Project"]}, "unpaired_electrons": {"0": 1, "-1": 0}}, "ground_state": {"method": "r²SCAN", "program": "our DFT code", "energy_above_hull_meV_per_atom": 13, "magnetic_order": "none"}, "notes_on_the_results": {"notes": ["Aligned by the mean electrostatic potential, HSE06's valence-band top lies 0.60 eV below r²SCAN's, and its conduction-band bottom 0.22 eV above r²SCAN's, whose gap is 2.95 eV with the supercell's settings. Unless it is said below, a deep level stays put while those edges move, so its depth changes by that edge's shift.", "The formation energies and levels are from single points in our DFT code with r²SCAN, at the same k-point, on the structures that VASP relaxed: the perfect cell's and the defect's at charges of +1, 0 and −1, and also as the trapped hole distorts it. The elements' energies are our DFT code's too, as the chemical potentials are. The structures, the spins, the orbitals that decide which states count and the relaxation that follows a capture are VASP's. So are r²SCAN's own gap and band edges above.", "At the level (0/−1) the hole is localised on a single N (one with 1 Al, 2 Ga and 1 Mg neighbours), though it is at the point of spreading. Its energy is taken from the orbital that it empties, in the distorted cell with that orbital filled, since r²SCAN would spread it out, and moves with the valence-band top from r²SCAN to HSE06. In our tests holes that spread this far over their neighbours came out 0.2 to 0.3 eV too deep in a cell of the usual size. It isn't known whether the defect can turn positive, since no starting structure put a second hole into the first one's distortion.", "At a charge of −1, it has 4 N at 2.03 Å, where Ga had 4 N at 1.95 Å. At a charge of 0 the defect has the localised hole. 44% of its orbital is on one N, with 7% on another N nearby. The first N's bond to Al, of 1.85 Å, lengthens by 0.05 Å, its 2 bonds to Ga, of 1.91 Å, lengthen by 0.04 Å, and its bond to Mg, of 2.03 Å, lengthens by 0.12 Å.", "These energies put the crystal 13 meV per atom above its competing phases of other formulas, which is within the functional's error, so it is taken as level with them, which narrows the chemical potentials' range or fixes them.", "The following capture's numbers are only for information, and aren't settled, since the carrier is loosely trapped, and in GaN such a one's emission came out 0.8 eV too low. At a charge of 0 the defect can capture an electron from the conduction-band bottom, which frees 3.15 eV. The atoms then move, by 1.0 amu^½ Å in mass-weighted distance, and give 0.44 eV to phonons, so the emission peaks at 2.71 eV. Of that relaxation, 0.17 eV is the correction for the cell's size, mostly for the ions' polarisation beyond it. The motion and its forces are only those within the cell. By the forces that set off that motion, the phonons' mean energy is 67 meV, and so the Huang–Rhys factor is 6.6. That makes the band 0.41 eV wide at half its height in the cold, and 0.44 eV at 300 K. The two states' parabolas cross 4.1 eV up, which is the classical barrier to capture without light. Any error in HSE06's gap passes into these energies.", "With the Fermi level at the valence-band top, the formation energy is 4.06 eV at a charge of +1. By these runs that charge is never stable, and in a larger cell the defect may not keep it.", "N₂ is taken as no richer than at 1000 K and 1 bar, and all else is at 0 K. With the Fermi level less than 0.95 eV below the conduction-band bottom its energy is below zero, so it would form until it had pushed the Fermi level back.", "Only the nearest neighbours are listed, so longer bonds may be left out. HSE06 often makes so wide a gap too narrow, by a few tenths of an eV or, in the widest, by over 2 eV, so levels may lie further from one edge or both than is given, and one just inside the true gap may be missed. The edges' error also passes into the formation energies of charged states, and of those with a shallow or localised carrier."]}, "run_times": {"this_property": ["Our DFT code, r²SCAN single point, 6 runs: from 6 s (6 atoms, 135 k-points) to 38 s (72 atoms, 1 k-point, spin-polarised) on 4 vCPUs (Intel Xeon), summing to 2.1 min.", "Our DFT code, HSE06 single point (6 atoms, 135 k-points): 12 s on 16 vCPUs (AMD EPYC).", "Our DFT code, r²SCAN single point with band energies, 2 runs (6 atoms, 243 k-points): 9 s (bands at 4 k-points) and 10 s (bands at 22 k-points) on 4 vCPUs (Intel Xeon).", "Our DFT code, r²SCAN DFPT Γ-point phonons, permittivity and Born charges with their ground state (6 atoms, 240 k-points, further k-points of its own for the field's response): 40 s on 4 vCPUs (Intel Xeon 6975P-C).", "pydefect, finite-size charge corrections, 12 runs: 2 to 4 s each on 4 vCPUs, summing to 31 s.", "Its runs, timed or not, include those on the perfect crystal, and any on an element, but not those behind its hull of competing phases."]}}